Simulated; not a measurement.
{"formula": "Cu2HgGeSeS3", "space_group": "Cm", "property": "Seebeck coefficient against doping and temperature", "of": {"carriers": "holes"}, "method": {"name": "Boltzmann equation at a constant relaxation time, on r²SCAN's bands with spin–orbit coupling", "program": "The DFT code and BoltzTraP2 26.3.1", "known_error": "In our tests on 18 doped crystals with gaps under 1 eV in r²SCAN, it missed 76 measured coefficients by 24 μV/K in the median, and nine in ten by under 100."}, "notes": ["BoltzTraP2 interpolated the bands from 554 k-points that symmetry leaves distinct, and misses further points near the edges by about 1 meV.", "The undoped values hang on the gap, and the coefficient above all on the assumption that electrons and holes have the same relaxation time. At 300 K they hold only for a perfect crystal, since a real one's defects can outnumber so few carriers.", "Each mass is that of one parabolic band with as many holes and the same conductivity or Seebeck coefficient. Those are of the holes alone, and count the undoped crystal's own among them.", "The values without an axis are for grains of all orientations side by side. In so low a symmetry the axes are the conductivity's principal ones, which are found anew at each doping and temperature.", "While one sign of carrier conducts, the coefficient depends on how the relaxation time changes with energy, and not on its length. The second set of values has scattering in proportion to the density of states, which in doped crystals missed measurements by more, nearly always falling short, and sometimes had the wrong sign.", "Doping only moves the Fermi level in the static crystal's bands, which is crude at 10²¹ per cm³. Phonon drag and polarons are left out, and whether the crystal can be so doped or so heated isn't calculated.", "The remaining notes are on the crystal's structure and ground state.", "r²SCAN puts Cu's and Ag's filled d levels too high, so such a compound's gap is typically 0.6 to 1.1 eV too narrow, and can close."], "caution": "Some of these results are doubtful; see the notes after them.", "structure": {"cell": {"a": 7.894, "b": 7.877, "c": 6.596, "beta": 126.21}, "sites": [["Cu", "4b", 0, 0.2351, 0], ["Hg", "2a", 0.4911, 0, 0.4839], ["Ge", "2a", 0.9815, 0, 0.4806], ["Se", "2a", 0.3548, 0, 0.7649], ["S", "2a", 0.8938, 0, 0.7505], ["S", "4b", 0.3546, 0.2751, 0.2156]], "relaxed_in": "r²SCAN", "starting_structure": "a calculated one from the Open Quantum Materials Database"}, "values": {"net_doping_per_cm3": [1e+18, 1e+19, 1e+20, 1e+21], "seebeck_coefficient_microvolt_per_K": {"300 K": [515, 369, 198, 71], "600 K": [-94, 278, 294, 132], "900 K": [-88, -6, 308, 174]}, "seebeck_coefficient_with_scattering_by_density_of_states_microvolt_per_K": {"300 K": [-309, 226, 113, 32], "600 K": [-164, -247, 14, 64], "900 K": [-101, -126, -197, 54]}, "seebeck_coefficient_by_axis_microvolt_per_K": {"best conducting": {"300 K": [500, 342, 176, 76], "600 K": [-84, 278, 274, 140], "900 K": [-81, -1, 294, 181]}, "second": {"300 K": [532, 383, 206, 63], "600 K": [-77, 306, 304, 120], "900 K": [-78, 16, 322, 166]}, "third": {"300 K": [525, 418, 231, 76], "600 K": [-121, 244, 312, 136], "900 K": [-106, -34, 307, 175]}}, "conductivity_over_relaxation_time_1e18_per_ohm_m_s": {"300 K": [0.036, 0.34, 3.2, 28], "600 K": [0.42, 0.41, 2.9, 26], "900 K": [1.6, 1.3, 2.8, 23]}, "conductivity_over_relaxation_time_by_axis_1e18_per_ohm_m_s": {"best conducting": {"300 K": [0.054, 0.51, 4.3, 31], "600 K": [0.47, 0.49, 3.5, 29], "900 K": [1.7, 1.4, 3.0, 27]}, "second": {"300 K": [0.034, 0.33, 3.2, 30], "600 K": [0.4, 0.42, 3.1, 27], "900 K": [1.5, 1.3, 3.0, 24]}, "third": {"300 K": [0.02, 0.19, 2.0, 24], "600 K": [0.39, 0.33, 2.2, 22], "900 K": [1.5, 1.2, 2.3, 19]}}, "undoped_seebeck_coefficient_microvolt_per_K": {"300 K": -270, "600 K": -128, "900 K": -95}, "undoped_seebeck_coefficient_with_scattering_by_density_of_states_microvolt_per_K": {"300 K": -325, "600 K": -148, "900 K": -98}, "undoped_seebeck_coefficient_by_axis_microvolt_per_K": {"best conducting": {"300 K": -245, "600 K": -121, "900 K": -88}, "second": {"300 K": -308, "600 K": -147, "900 K": -86}, "third": {"300 K": -262, "600 K": -118, "900 K": -111}}, "undoped_conductivity_over_relaxation_time_1e18_per_ohm_m_s": {"300 K": 0.023, "600 K": 0.48, "900 K": 1.6}, "undoped_conductivity_over_relaxation_time_by_axis_1e18_per_ohm_m_s": {"best conducting": {"300 K": 0.027, "600 K": 0.54, "900 K": 1.7}, "second": {"300 K": 0.021, "600 K": 0.46, "900 K": 1.6}, "third": {"300 K": 0.02, "600 K": 0.45, "900 K": 1.6}}, "undoped_carriers_of_each_sign_per_cm3": {"300 K": 6.6e+16, "600 K": 2e+18, "900 K": 8.8e+18}, "fermi_level_below_the_valence_band_top_eV": {"300 K": [-0.1, -0.03, 0.04, 0.17], "600 K": [-0.22, -0.14, -0.02, 0.15], "900 K": [-0.29, -0.25, -0.1, 0.11]}, "conductivity_mass_in_electron_masses": {"300 K": [0.82, 0.83, 0.89, 1.0], "600 K": [0.95, 0.95, 0.97, 1.1], "900 K": [1.1, 1.1, 1.1, 1.2]}, "seebeck_mass_in_electron_masses": {"300 K": [1.7, 1.8, 2.0, 2.4], "600 K": [2.2, 2.2, 2.3, 2.6], "900 K": [2.4, 2.4, 2.5, 2.6]}, "highest_power_factor_over_relaxation_time_1e10_W_per_m_K2_s": {"300 K": 16, "600 K": 46, "900 K": 71}, "doping_at_that_power_factor_per_cm3": {"300 K": 4e+20, "600 K": 1e+21, "900 K": 1e+21}, "seebeck_coefficient_at_that_power_factor_microvolt_per_K": {"300 K": 113, "600 K": 132, "900 K": 174}, "gap_of_these_bands_eV": 0.22}, "ground_state": {"method": "r²SCAN", "program": "dft", "energy_above_hull_meV_per_atom": 24, "magnetic_order": "none"}, "notes_on_the_results": {"notes": ["The undoped crystal's own electrons and holes change the coefficient by 10 μV/K or more up to 10¹⁸ per cm³ at 300 K, up to 10¹⁹ at 600 K and up to 10²⁰ at 900 K, and the second set's often at heavier doping and lower temperature too. Those values, of which some even have their sign reversed, hang on the gap, and on giving electrons and holes the same relaxation time. r²SCAN usually makes a gap too narrow. HSE06 gives these bands a gap of 0.95 eV.", "The bands have a gap of 0.22 eV, against a gap of 0.23 eV without spin–orbit coupling.", "Within 0.3 eV of their top, the valence bands have maxima at a point near k = (0, 0.06, 0) (one valley), at Γ (one valley, 0.06 eV lower) and at the zone-boundary point k = (1, 0, −0.5) (one valley, 0.23 eV lower). Here k is in the reciprocal axes of the conventional cell. Valleys with a barrier of under 15 meV between them count as one.", "The highest power factor is sought among the dopings of 10¹⁷ to 10²¹ per cm³ that give the coefficient the carriers' own sign, and leave the Fermi level within 0.5 eV of the gap. At 600 and 900 K it is still rising at one of those limits."]}, "run_times": {"this_property": ["r²SCAN+SOC single point with band energies, 4 runs (8 atoms, 120 k-points): from 26 s (bands at 29 k-points) to 77 s (bands at 223 k-points) on 16 vCPUs (AMD EPYC), summing to 3.3 min.", "BoltzTraP2, band interpolation and Boltzmann transport (8 atoms, 10 bands, 554 irreducible k-points): 24 s on 4 vCPUs (AMD EPYC).", "BoltzTraP2, band interpolation and search for valleys (8 atoms, 10 bands, 554 irreducible k-points): 22 s on 4 vCPUs (AMD EPYC).", "Together these used 55 vCPU-minutes."]}}